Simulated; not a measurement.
{"material": "amorphous Hf₆₆Al₃₄ oxide", "family": "amorphous high-κ oxides", "design": {"base": "Hf", "second": "Al", "second_percent": 34, "third": null, "third_percent": 0, "fourth": null, "fourth_percent": 0, "nitrogen": 0}, "nominal_atomic_percent": {"Al": 12.01, "Hf": 23.32, "O": 64.66}, "method": "One cell of this glass, which learned potentials quenched from the melt and DFT then relaxed. One cell's values scatter about the glass's. Springs kept the hot anions from pairing. So fast a quench leaves more disorder than a real glass has, and the composition may really crystallise or unmix. VASP then calculated the cells in r²SCAN+rVV10 at one k-point, without spin. A cell counts as relaxed if no force is over 0.15 eV/Å. A learned potential proposes how the ions follow a strain or a field, and directions in which it slides are pinned. That can leave one cell's modulus a fifth too high. The moduli are Voigt's averages, an upper bound. Neighbours are counted within 1.32 times the cation's usual distance to its three nearest anions, and their means are over the cations. The mean bond length averages each kind of bond's median. The formation energy is from the elements' crystals and molecules, whose runs had their own cutoff and k-meshes, with no correction. The electrons' responses are plain r²SCAN's. The spectrum is of independent electrons on a finer mesh, with the empty bands raised by HSE06's shift. Tauc's line is fitted where α is 30,000 to 200,000 per cm, and no gap is given where it ends well below the cells' lowest transitions. The index is at 633 nm, from ε∞ in a finite field, with that spectrum's dispersion.", "check_against_measurements": {"summary": "Against measurements on dense films and bulk glasses of oxides and oxynitrides, this method's mean error, and its root-mean-square error in a change, were: density 1% low and 5% (45 cases); Young's modulus 18% low and 21% (29 cases); index 1% high and 3% (34 cases); dielectric constant κ 3% low and 37% (76 cases); Tauc gap 13% low and 23% (31 cases, and 1 with no value). Over amorphous materials of all sorts, they were 1% high and 2% for 50 bond lengths, and 1% high and 13% for 53 coordination numbers. No formation energy or thermal conductivity was compared.", "properties": {"density": {"bar": "met", "least_change_taken_as_resolved": "12%"}, "Young's modulus": {"bar": "missed, with an error in a change of 21% (23% among films), against a bar of 11% and 64% for predicting no change", "least_change_taken_as_resolved": "26%"}, "refractive index": {"bar": "missed, with an error in a change of 4.1% among films, against a bar of 3.5% and 19% for predicting no change", "least_change_taken_as_resolved": "7%"}, "dielectric constant κ": {"bar": "missed, with an error in a change of 37% (45% among films), against a bar of 15% and 90% for predicting no change", "least_change_taken_as_resolved": "57%"}, "Tauc gap": {"bar": "missed, with an error in a change of 23%, against a bar of 9% and 39% for predicting no change", "least_change_taken_as_resolved": "26%"}, "mean bond length": {"bar": "missed, with an error in a change of 2.7% among films, against a bar of 2% and 22% for predicting no change", "least_change_taken_as_resolved": "4%"}, "mean coordination number": {"bar": "missed, with an error in a change of 13% (15% among films), against a bar of 10% and 69% for predicting no change", "least_change_taken_as_resolved": "17%"}}}, "atoms_in_the_cell": {"Al": 12, "Hf": 24, "O": 66}, "density_g_per_cm3": 8.092, "youngs_modulus_gpa": 184.208, "mean_coordination": 6.139, "mean_bond_length_angstrom": 2.036, "formation_energy_ev_per_atom": -3.592, "static_dielectric_constant": 18.026, "refractive_index": 2.009, "tauc_gap_ev": 5.576, "bulk_modulus_gpa": 164.432, "shear_modulus_gpa": 70.132, "electronic_dielectric_constant": 3.931, "hse06_gap_between_levels_at_gamma_ev": 5.565, "failures": [], "structure_from_the_learned_potential": {"cubic_cell_side_angstrom": 10.546, "positions_angstrom": {"Al": [[2.627, 8.369, 7.304], [8.15, 3.698, 6.023], [7.526, 7.329, 9.353], [5.243, 3.384, 1.285], [5.315, 2.129, 7.278], [9.085, 8.459, 6.851], [0.554, 9.979, 1.809], [5.361, 9.984, 8.559], [5.385, 4.7, 9.455], [9.468, 4.972, 8.91], [2.603, 2.448, 6.293], [2.695, 4.497, 3.261]], "Hf": [[0.37, 0.465, 7.625], [8.168, 4.879, 1.217], [5.29, 3.026, 4.216], [3.67, 8.755, 2.997], [0.746, 5.738, 6.249], [7.695, 2.576, 8.989], [3.924, 5.273, 6.529], [6.026, 6.012, 3.927], [10.275, 7.64, 9.581], [2.468, 5.431, 10.322], [8.281, 10.193, 9.729], [0.861, 6.775, 2.499], [5.639, 8.597, 5.958], [2.579, 1.481, 2.928], [2.711, 1.723, 9.669], [10.492, 2.234, 0.531], [5.456, 0.369, 0.908], [7.955, 8.634, 2.53], [7.832, 0.613, 5.894], [5.218, 6.924, 0.898], [10.135, 3.876, 3.76], [8.034, 1.351, 2.809], [2.419, 9.094, 10.223], [0.63, 9.185, 4.817]], "O": [[2.058, 8.79, 1.673], [9.923, 0.8, 1.986], [2.368, 5.524, 1.874], [6.779, 3.861, 0.094], [0.521, 1.779, 9.222], [4.459, 4.882, 0.47], [4.774, 3.392, 6.167], [8.696, 1.486, 10.465], [10.277, 7.537, 5.826], [6.507, 1.464, 4.455], [3.516, 1.968, 7.793], [5.342, 8.846, 1.472], [9.456, 3.822, 10.257], [8.456, 4.107, 7.815], [1.018, 1.753, 6.341], [8.722, 0.933, 7.967], [1.892, 3.532, 10.39], [7.449, 10.286, 1.397], [1.202, 5.325, 4.133], [4.376, 2.11, 0.252], [3.849, 5.174, 8.563], [9.749, 9.275, 8.36], [1.279, 3.107, 2.95], [8.742, 6.065, 10.129], [0.8, 6.592, 0.402], [1.701, 9.544, 6.406], [1.93, 7.858, 3.921], [4.082, 4.938, 4.377], [1.352, 10.517, 3.48], [7.15, 2.366, 6.788], [3.879, 3.172, 2.588], [1.745, 0.962, 0.958], [10.057, 8.524, 2.721], [3.363, 1.949, 4.739], [5.777, 3.235, 8.586], [8.149, 10.176, 3.877], [9.7, 5.564, 2.586], [4.169, 10.218, 9.93], [7.167, 6.653, 1.873], [9.675, 4.644, 5.594], [7.52, 9.152, 6.379], [5.396, 6.608, 5.92], [6.72, 8.906, 8.997], [2.17, 4.203, 6.361], [3.527, 7.341, 10.49], [6.136, 6.323, 9.657], [6.241, 1.956, 1.97], [9.749, 10.151, 5.957], [2.025, 10.485, 8.771], [0.396, 5.678, 8.315], [6.92, 4.451, 4.961], [8.521, 8.349, 0.078], [6.473, 0.749, 9.547], [2.535, 6.791, 6.48], [8.647, 7.122, 7.988], [6.164, 4.401, 2.583], [8.909, 2.355, 4.715], [4.354, 9.294, 4.728], [1.677, 7.925, 8.755], [0.315, 9.362, 0.095], [6.872, 7.854, 4.118], [8.959, 3.189, 2.178], [5.708, 0.335, 7.008], [4.016, 0.2, 2.387], [4.514, 6.9, 2.812], [4.345, 8.723, 7.601]]}}, "structure_relaxed_by_dft": {"cubic_cell_side_angstrom": 10.514, "positions_angstrom": {"Al": [[2.628, 8.337, 7.288], [8.126, 3.686, 6.011], [7.502, 7.303, 9.322], [5.224, 3.385, 1.274], [5.306, 2.118, 7.248], [9.059, 8.431, 6.817], [0.533, 9.92, 1.816], [5.347, 9.95, 8.535], [5.359, 4.687, 9.426], [9.457, 4.942, 8.89], [2.59, 2.434, 6.257], [2.694, 4.485, 3.232]], "Hf": [[0.368, 0.471, 7.611], [8.145, 4.866, 1.222], [5.282, 3.014, 4.181], [3.646, 8.725, 3.003], [0.752, 5.716, 6.222], [7.668, 2.571, 8.982], [3.919, 5.247, 6.509], [5.996, 5.995, 3.92], [10.234, 7.611, 9.539], [2.453, 5.44, 10.28], [8.28, 10.169, 9.71], [0.859, 6.756, 2.487], [5.62, 8.574, 5.932], [2.566, 1.478, 2.883], [2.704, 1.735, 9.628], [10.482, 2.235, 0.559], [5.448, 0.373, 0.904], [7.897, 8.611, 2.514], [7.819, 0.607, 5.876], [5.203, 6.916, 0.89], [10.1, 3.853, 3.751], [8.011, 1.346, 2.789], [2.393, 9.087, 10.204], [0.63, 9.159, 4.809]], "O": [[2.026, 8.728, 1.68], [9.914, 0.796, 2.002], [2.363, 5.518, 1.859], [6.749, 3.847, 0.097], [0.521, 1.785, 9.201], [4.441, 4.879, 0.469], [4.767, 3.376, 6.136], [8.673, 1.494, 10.462], [10.24, 7.506, 5.793], [6.499, 1.453, 4.44], [3.506, 1.959, 7.753], [5.382, 8.825, 1.49], [9.441, 3.814, 10.249], [8.442, 4.087, 7.798], [1.004, 1.747, 6.304], [8.709, 0.933, 7.957], [1.888, 3.528, 10.363], [7.441, 10.277, 1.382], [1.208, 5.276, 4.116], [4.367, 2.113, 0.245], [3.821, 5.159, 8.542], [9.734, 9.242, 8.318], [1.241, 3.086, 2.849], [8.703, 6.033, 10.089], [0.783, 6.578, 0.401], [1.692, 9.511, 6.403], [1.921, 7.815, 3.933], [4.071, 4.924, 4.354], [1.375, 10.468, 3.461], [7.134, 2.355, 6.774], [3.858, 3.17, 2.562], [1.762, 0.925, 0.932], [10.015, 8.496, 2.714], [3.339, 1.956, 4.699], [5.752, 3.236, 8.551], [8.134, 10.137, 3.862], [9.664, 5.54, 2.579], [4.161, 10.18, 9.905], [7.145, 6.628, 1.882], [9.647, 4.628, 5.584], [7.495, 9.116, 6.364], [5.389, 6.579, 5.916], [6.709, 8.888, 8.991], [2.16, 4.182, 6.341], [3.512, 7.338, 10.47], [6.11, 6.304, 9.61], [6.203, 1.96, 1.984], [9.716, 10.118, 5.937], [2.021, 10.462, 8.745], [0.413, 5.655, 8.292], [6.901, 4.422, 4.933], [8.486, 8.311, 0.091], [6.459, 0.76, 9.508], [2.532, 6.767, 6.46], [8.633, 7.103, 7.964], [6.134, 4.399, 2.566], [8.892, 2.336, 4.706], [4.288, 9.271, 4.741], [1.676, 7.9, 8.737], [0.283, 9.356, 0.091], [6.802, 7.861, 4.108], [8.918, 3.171, 2.18], [5.692, 0.326, 6.979], [3.999, 0.183, 2.363], [4.489, 6.88, 2.797], [4.34, 8.684, 7.591]]}}, "run_times": ["melt and quench on the learned potential PET-MAD-S 1.6 (with VASP's single points, to correct its pressure), 4 runs (99 to 102 atoms): 4,451 to 7,224 s each on 4 vCPUs (AMD EPYC).", "r²SCAN+rVV10 relaxation in VASP, 6 runs (99 to 102 atoms): 255 to 1,175 s each on 16 vCPUs (AMD EPYC, Intel Xeon).", "r²SCAN response to a field in VASP, 4 runs (99 to 102 atoms): 770 to 1,406 s each on 16 vCPUs (AMD EPYC, Intel Xeon).", "r²SCAN+rVV10 force constants in VASP, 4 runs (99 to 102 atoms): 452 to 2,033 s each on 16 vCPUs (AMD EPYC, Intel Xeon).", "r²SCAN+rVV10 elastic constants in VASP, 6 runs (99 to 102 atoms): 794 to 1,374 s each on 16 vCPUs (AMD EPYC, Intel Xeon).", "HSE06 levels in VASP, 4 runs (99 to 102 atoms): 138 to 208 s each on 16 vCPUs (AMD EPYC, Intel Xeon).", "r²SCAN optical spectrum in VASP, 4 runs (99 to 102 atoms): 294 to 769 s each on 16 vCPUs (AMD EPYC).", "melt and quench on the learned potential PET-MAD-S 1.6, 2 runs (99 atoms): 3,518 to 3,731 s each on 4 vCPUs (Intel Xeon)."]}